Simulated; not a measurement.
{"formula": "SrAu11Zn", "space_group": "C2/m", "property": "Bader charges", "method": {"name": "r²SCAN, with Bader's analysis of the density", "program": "our DFT code", "known_error": "In our tests on over 100 crystals, our DFT code's and VASP's mean charges of an element differed by 0.01 e in the median, and by about 0.3 e at most, in perchlorates, where our DFT code's match a calculation with all the electrons."}, "notes": ["Sites are numbered by element in the order of the structure's list, and are given only where an element's atoms differ by 0.05 e or more.", "A Bader charge is not an oxidation state: in a salt it's usually smaller, and in an alloy it also counts how the atoms share the space.", "Our own script averages the atoms' charges, and gives any maximum of the density on a bond between two like atoms of a non-metal or metalloid to those atoms.", "Electrons between the atoms, as in an electride, count as an atom's unless the density has a maximum there.", "The values leave out spin–orbit coupling."], "values": {"mean_charges_e": {"Sr": 1.51, "Au": -0.2, "Zn": 0.66}, "charges_of_unlike_sites_e": {"Au1": -0.24, "Au2": -0.13, "Au3": -0.26, "Au4": -0.16}, "mean_basin_volumes_Å3": {"Sr": 17.9, "Au": 19.8, "Zn": 11.5}}, "structure": {"cell": {"a": 5.524, "b": 13.374, "c": 7.076, "beta": 109.22}, "sites": [["Sr", "2a", 0, 0, 0], ["Au", "2c", 0, 0, 0.5], ["Au", "4e", 0.25, 0.25, 0], ["Au", "8j", 0.0871, 0.3936, 0.2235], ["Au", "8j", 0.156, 0.1741, 0.3518], ["Zn", "2d", 0, 0.5, 0.5]], "relaxed_in": "r²SCAN", "starting_structure": "a calculated one from the Alexandria database"}, "ground_state": {"method": "r²SCAN", "program": "our DFT code", "energy_above_hull_meV_per_atom": 9, "magnetic_order": "none"}, "run_times": {"this_property": ["Our DFT code, r²SCAN single point with Bader charges (13 atoms, 420 k-points): 24 s on 16 vCPUs (AMD EPYC)."]}}